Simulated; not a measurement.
{"formula": "LaCoP2", "space_group": "P4/nmm", "property": "band gap", "method": {"name": "HSE06, without phonons or spin–orbit coupling", "program": "dft", "known_error": "In our tests HSE06 closed several narrow gaps, of up to 0.3 eV, and an optical one of 0.75 eV. A zero can also be false where the real crystal has a lower symmetry."}, "notes": ["The run keeps the crystal's symmetry, so it could miss a gap that needs orbitals or charges to order.", "The remaining notes are on the crystal's structure and ground state.", "r²SCAN puts the magnetic metals Cr, Fe and Co too low in energy beside many of their compounds, so one that has been made can seem unstable, most of all where that element is among its competing phases.", "r²SCAN can give a metal moments that are too large, or that the real one lacks, and can choose the wrong order."], "caution": "The crystal's structure or ground state is in some doubt; see the notes after the results.", "values": {"band_gap_eV": 0.0, "sizes_of_the_largest_moments_within_atomic_spheres_μB": {"Co": 0.77}}, "structure": {"origin_choice": 2, "cell": {"a": 3.759, "c": 10.263}, "sites": [["La", "2c", 0.25, 0.25, 0.2664], ["Co", "2a", 0.75, 0.25, 0], ["P", "2b", 0.75, 0.25, 0.5], ["P", "2c", 0.25, 0.25, 0.8863]], "relaxed_in": "r²SCAN", "starting_structure": "a guess, made by putting other elements into a known structure and scaling its cell"}, "ground_state": {"method": "r²SCAN", "program": "dft", "energy_above_hull_meV_per_atom": 132, "band_gap_eV": 0.0, "magnetic_order": "antiferromagnetic", "kind_of_order_is_decided_in_this_method": false}, "notes_on_the_results": {"notes": ["The remaining notes are on the crystal's structure and ground state.", "The magnetic order is undecided, since the lowest states are too close to rank with confidence."]}, "run_times": {"this_property": ["HSE06 single point with band energies (32 atoms, 49 k-points, bands at 13 k-points, spin-polarised): 1.9 min on 32 vCPUs (AMD EPYC).", "HSE06 single point (32 atoms, 49 k-points, spin-polarised): 83 s on 32 vCPUs (AMD EPYC).", "Together these used 1.7 vCPU-hours."]}}